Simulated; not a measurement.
{"formula": "Pd7ZnSb2", "space_group": "I4/mmm", "property": "Mössbauer parameters", "of": {"nucleus": "121Sb"}, "method": {"name": "r²SCAN", "program": "dft", "known_error": "In our tests its isomer shifts missed 16 measured ones by 0.5 mm/s on average, and its quadrupole couplings missed 83 measured ones of various elements, three of them Sb's, by 10% in the median."}, "notes": ["The parameters are for atoms at rest. Velocities are for the γ ray of 37.13 keV. The coupling is eQVzz, for the ground level's tabulated quadrupole moment Q of −543 mb (Stone, IAEA, INDC(NDS)-0833, 2021).", "The isomer shift is against InSb, from the density at the nucleus by a straight line that is fitted to the measured shifts of 16 sites. In our tests that line put InSb itself at +0.47 mm/s, and not at zero. How well it ranks similar crystals hasn't been tested.", "Spin–orbit coupling is left out, which can move the gradients at and beside Sb. In our tests it moved some heavy elements' by next to nothing, and Bi's in Bi₂Se₃ by over half."], "values": {"sites": {"Sb": {"isomer_shift_mm_per_s": 1.42, "quadrupole_coupling_mm_per_s": 3.89, "Vzz_1e21_V_per_m2": -8.88, "asymmetry": 0, "Vzz_axis": "along c"}}}, "structure": {"cell": {"a": 4.008, "c": 21.566}, "sites": [["Pd", "2a", 0, 0, 0], ["Pd", "4d", 0, 0.5, 0.25], ["Pd", "8g", 0, 0.5, 0.0865], ["Zn", "2b", 0, 0, 0.5], ["Sb", "4e", 0, 0, 0.1662]], "relaxed_in": "r²SCAN", "starting_structure": "a guess, made by putting other elements into a known structure and scaling its cell"}, "ground_state": {"method": "r²SCAN", "program": "dft", "energy_above_hull_meV_per_atom": 70, "magnetic_order": "none"}, "notes_on_the_results": {"notes": ["By Löwdin's projections, Sb's valence shell holds 1.57 s and 3.32 p electrons, of which the p orbital along the axis of Vzz holds 1.17 electrons, and the two across it 1.07 each on average. These counts move charge from anions to cations, so they compare only between sites with like neighbours, and to about 0.03 electron. In our tests an imbalance of under 0.2 electron followed the gradient poorly. In a few test crystals an s electron was worth about −19 mm/s of shift, and a p electron +1."]}, "run_times": {"this_property": ["r²SCAN single point with electric field gradients (10 atoms, 2,304 k-points): 9 s on 16 vCPUs (AMD EPYC).", "r²SCAN single point with electric field gradients (10 atoms, 1,024 k-points): 27 s on 4 vCPUs (AMD EPYC).", "r²SCAN single point (10 atoms, 576 k-points): 36 s on 4 vCPUs (Intel Xeon).", "Together these used 6.6 vCPU-minutes."]}}